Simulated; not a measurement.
{"formula": "ZnTi2O2(PO4)2", "space_group": "Fdd2", "property": "refractive index and optical absorption", "method": {"name": "r²SCAN by independent particles, moved to HSE06's gap, without excitons, local fields, phonons or spin–orbit coupling", "program": "dft", "known_error": "In our tests on 54 crystals with direct gaps over 1.2 eV, it missed the refractive index measured below the gap by 3% on average, while Abbe numbers were about a quarter too high, and absorption near the edge was often only half the measured."}, "notes": ["The onsets share the error of HSE06's gap. In our tests on 35 oxides of early transition metals to which it gave over 4 eV, HSE06's gap was always wider than the measured one, mostly an edge of absorption, by 1.0 eV on average.", "Coordinates of k are in the reciprocal axes of the conventional cell.", "The remaining notes are on the crystal's structure and ground state.", "In a wide-gap oxide of Ti, V, Nb, Ta, Mo or W, the gap in r²SCAN is typically 0 to 15% below the measured edge of absorption, by our tests."], "values": {"refractive_index_at_long_wavelengths": 1.89, "electronic_permittivity": 3.57, "refractive_index_at_589_nm": 1.94, "refractive_index_at_589_nm_by_polarisation": {"along a": 1.99, "along b": 1.86, "along c": 1.96}, "birefringence_at_long_wavelengths": 0.116, "birefringence_at_589_nm": 0.134, "abbe_number": 27, "onset_of_direct_absorption_at_1_per_μm_eV": 4.73, "onset_above_band_gap_eV": 0.02, "onset_of_direct_absorption_at_10_per_μm_eV": 4.91, "direct_absorption_at_589_nm_per_μm": 0, "efficiency_of_an_ideal_solar_cell_0.5_μm_thick_by_direct_absorption_percent": 0.0}, "structure": {"cell": {"a": 11.137, "b": 17.217, "c": 7.413}, "sites": [["Zn", "8a", 0, 0, 0], ["Ti", "16b", 0.1215, 0.1589, 0.6018], ["P", "16b", 0.0135, 0.1861, 0.0148], ["O", "16b", 0.0108, 0.1036, 0.486], ["O", "16b", 0.0166, 0.3895, 0.6187], ["O", "16b", 0.0293, 0.1642, 0.8162], ["O", "16b", 0.1007, 0.2599, 0.5187], ["O", "16b", 0.1167, 0.2321, 0.089]], "relaxed_in": "r²SCAN", "starting_structure": "a calculated one from the Alexandria database"}, "ground_state": {"method": "r²SCAN", "program": "dft", "energy_above_hull_meV_per_atom": 82, "magnetic_order": "none"}, "notes_on_the_results": {"notes": ["Every transition is moved up by 1.24 eV, which makes the least direct gap 4.71 eV, as in HSE06. That is also its band gap.", "The transition across r²SCAN's least direct gap, at the zone-boundary point k = (0.5, 0.5, 0.5), is weak: its Kane energy 2|p|²/m is 0.04 eV, as a mean over polarisations (0.00 along a, 0.10 along b and 0.01 along c). The first transition at that point whose mean Kane energy is 1 eV or more lies 1.66 eV higher.", "The polarisations' onsets lie close together: their spread, from where one reaches 1 per μm to where all do, is 0.05 eV.", "Up to 12 eV, the mean ε₂, smoothed by 0.1 eV, has peaks of 3.7 at 5.1 eV, 3.1 at 5.8 eV, 3.8 at 6.5 eV and 3.3 at 9.2 eV."]}, "run_times": {"this_property": ["HSE06 single point with band energies (30 atoms, 3×3×3 k-mesh, bands at 4 k-points): 43 s on 16 vCPUs (AMD EPYC).", "r²SCAN single point with independent-particle optics (30 atoms, 48 k-points, 24-point k-mesh for the optics, 207 bands, k·p interpolation between the k-points): 2.3 min on 4 vCPUs (AMD EPYC).", "r²SCAN single point with independent-particle optics (30 atoms, 48 k-points, 1 k-point for the optics, 65 empty bands): 60 s on 4 vCPUs (AMD EPYC).", "Together these used 25 vCPU-minutes."]}}